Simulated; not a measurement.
{"formula": "CoPd3Al6", "space_group": "P3m1", "property": "plasma frequency and Fermi velocity", "method": {"name": "r²SCAN", "program": "The DFT code and BoltzTraP2 26.3.1", "known_error": "In our tests on 28 metals, its plasma frequencies missed the measured ones by 13% in the median and were mostly too high, most of all in the magnets Fe and FeSn, at 1.7 and 2.6 times the measured."}, "notes": ["BoltzTraP2 interpolated the bands from 1103 irreducible k-points. The sums over the Fermi surface are at 300 K, without spin–orbit coupling. The plasma frequency is Drude's, unscreened. All electrons are taken to have one mean free path λ, which isn't calculated. Correlations that make electrons heavier are left out.", "The remaining notes are on the crystal's structure and ground state.", "r²SCAN puts the magnetic metals Cr, Fe and Co too low in energy beside many of their compounds, so one that has been made can seem unstable, most of all where that element is among its competing phases."], "values": {"plasma_frequency_eV": 5.28, "rms_fermi_velocity_1e5_m_per_s": 7.29, "resistivity_times_mean_free_path_1e-16_ohm_m2": 13.2, "lowest_plasma_frequency_eV": 4.11, "highest_plasma_frequency_eV": 5.78, "resistivity_times_mean_free_path_along_best_axis_1e-16_ohm_m2": 10.9, "resistivity_times_mean_free_path_along_worst_axis_1e-16_ohm_m2": 22.8}, "structure": {"cell": {"a": 4.148, "c": 10.231}, "sites": [["Co", "1a", 0, 0, 0], ["Pd", "1a", 0, 0, 0.4964], ["Pd", "1b", "1/3", "2/3", 0.1508], ["Pd", "1b", "1/3", "2/3", 0.6561], ["Al", "1a", 0, 0, 0.2439], ["Al", "1a", 0, 0, 0.7664], ["Al", "1b", "1/3", "2/3", 0.3956], ["Al", "1b", "1/3", "2/3", 0.9041], ["Al", "1c", "2/3", "1/3", 0.0509], ["Al", "1c", "2/3", "1/3", 0.5772]], "relaxed_in": "r²SCAN", "starting_structure": "a calculated one, made by putting other elements into a structure from the Materials Project or the Crystallography Open Database and relaxing it with the learned potential PET-OMat"}, "ground_state": {"method": "r²SCAN", "program": "dft", "energy_above_hull_meV_per_atom": 39, "magnetic_order": "none"}, "notes_on_the_results": {"notes": ["The plasma frequency is 5.78 eV in the ab plane and 4.11 along c, with a root mean square of 5.28. On their own k-mesh, these sums have 0.31 states per eV and atom at the Fermi level.", "The resistivity times λ is 10.9 × 10⁻¹⁶ Ω m² in the ab plane and 22.8 along c, with a harmonic mean of 13.2."]}, "run_times": {"this_property": ["r²SCAN single point with band energies (10 atoms, 400 k-points, bands at 68 k-points): 20 s on 4 vCPUs (AMD EPYC).", "r²SCAN single point with band energies, 6 runs (10 atoms, 400 k-points): from 10 s (bands at 168 k-points) to 26 s (bands at 1,103 k-points) on 16 vCPUs (AMD EPYC), summing to 91 s.", "BoltzTraP2, band interpolation and Boltzmann transport, 4 runs (10 atoms, 7 bands): from 8 s (68 irreducible k-points) to 16 s (1,103 irreducible k-points) on 4 vCPUs (AMD EPYC), summing to 42 s.", "Together these used 28 vCPU-minutes."]}}